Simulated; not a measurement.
{"conductor": "CuAl2 (θ phase)", "space_group": "I4/mcm (140)", "shape": "a free-standing wire along [100]", "atoms_in_the_bare_cut's_repeat": "Al14Cu7", "nominal_diameter_nm_at_r²SCAN's_lattice": 0.8, "series": ["The wires of CuAl2 (θ phase) along [100]", "Conductors' bare wires of about 0.8 nm in diameter"], "about": "The ballistic conductance counts the channels that are open along the current, with the atoms at rest. It's the most that this perfect periodic structure could pass, with ideal contacts, and isn't a resistivity: a real line conducts far less once it's longer than a mean free path, and roughness can scatter its surface's states most.", "method": "Plane-wave PAW DFT in VASP, in r²SCAN, PBEsol and RPBE, at 450 eV, with the datasets Al and Cu, about 11 Å of vacuum and no dipole correction. The structure is r²SCAN's, and in PBEsol and RPBE it's scaled evenly to that method's own bulk volume, without being relaxed again. The self-consistent run, which gives the work function, has a Gaussian smearing of 0.06 eV, and k-points that span 60 Å or more. In its fixed potential we took the bands and their slopes at 33 k-points in r²SCAN, on a mesh that is 3 times as fine near the Fermi level. Our own script then continued each level linearly across its cell of that mesh, found the chemical potential at 300 K, and averaged the number of open channels over the electrons' energies. The bulk's values are calculated likewise, along the same direction. The nominal diameter and cross-section are those of a cylinder that holds the conductor's atoms at the bulk's mean volume for an atom. The excess energy is at 0 K, over as much of the bulk crystal as its atoms make. 1 fΩ m² is 10⁻¹⁵ Ω m², and one quantum is 77.5 µS.", "structure_found_by": "Of the round cuts of about this diameter through the crystal, we took the one that breaks the fewest bonds for its girth and keeps near the formula, by a count of bonds and not by DFT. It keeps r²SCAN's bulk lattice along its axis, in the shortest repeat. PBEsol relaxed all its atoms, both as cut and from a shaken start with no symmetry. The shaken one ended no lower, to within 7 meV, so r²SCAN then relaxed the other. Longer repeats and other packings weren't searched, so it needn't be the lowest form, and a real wire might reconstruct or break up. r²SCAN's relaxation has 0.1 eV of smearing, and k-points that span 40 Å or more. With those it also tried a start with parallel moments and one with mixed signs. No moment of 0.1 μB stayed that lowers the cell by 3 meV, so the final runs start with no spin. r²SCAN was also searched again with its final run's settings, from parallel and mixed moments, and the lowest settled state is taken if it's over 3 meV lower, in that method alone and with no further relaxation.", "tests": "Our sums gave free electrons' exact conductance within 1% in one, two and three dimensions, but they can miscount at a node or a small gap, usually upwards, unless the mesh there is very fine. Several metals' bulk conductances are within about 1% of those that a second code, our DFT code, gave by another method, and CoSi's and CuAl2's within 3%. A finer mesh moved most tested bulks' by at most about 1%. In six wires, of Cu, Ru, Mo, NiAl, CoSi and NbAs, a cutoff of 600 eV, 5 Å more vacuum or denser k-points in the self-consistent run moved r²SCAN's conductance by at most 1.3%, its excess energy by 0.2% and its work function by 0.09 eV (2%). Two other settings matter more. ", "lab_check": "The conductance hasn't been checked against measurements. The work functions missed our check, on 24 clean faces of ten elements, in films of 1.5 nm or more, against Derry, Kern and Worth's recommended values (as arXiv:1902.07811 quotes them). On average r²SCAN's were 0.28 eV (5.9%) off, PBEsol's 0.20 eV (4.2%) and RPBE's 0.41 eV (8.7%), mostly too low, where our mark was 5%. Their changes between faces were 38 to 43% off, against a mark of 35%, though about 89% had the right sign.", "results": {"r²SCAN": {"ballistic_conductance_along": {"[100]": {"in_quanta_of_2e2_over_h": 4.95, "per_area_of_the_cross_section_per_fOhm_m2": 0.763, "the_bulk's_per_fOhm_m2": 0.928, "over_the_bulk's": 0.822, "quanta_with_the_chemical_potential_shifted_by_eV": {"-0.2": 4.01, "-0.1": 4.06, "+0.1": 5.55, "+0.2": 4.96}, "conductivity_over_the_bulk's_if_all_states_had_one_lifetime": 0.632}}, "density_of_states_at_the_chemical_potential_per_eV_and_atom_of_the_conductor": 0.32, "the_bulk's_density_of_states": 0.309, "work_function_eV": 4.21, "excess_energy_eV_per_atom": 0.641, "excess_energy_per_nominal_surface_J_m2": 1.43}, "PBEsol": {"lengths_scaled_by": 1.0025, "ballistic_conductance_along": {"[100]": {"in_quanta_of_2e2_over_h": 5.0, "per_area_of_the_cross_section_per_fOhm_m2": 0.766, "the_bulk's_per_fOhm_m2": 0.954, "over_the_bulk's": 0.803, "quanta_with_the_chemical_potential_shifted_by_eV": {"-0.2": 4.01, "-0.1": 4.06, "+0.1": 5.69, "+0.2": 4.67}, "conductivity_over_the_bulk's_if_all_states_had_one_lifetime": 0.594}}, "density_of_states_at_the_chemical_potential_per_eV_and_atom_of_the_conductor": 0.35, "the_bulk's_density_of_states": 0.327, "work_function_eV": 4.19, "excess_energy_eV_per_atom": 0.681, "excess_energy_per_nominal_surface_J_m2": 1.51}, "RPBE": {"lengths_scaled_by": 1.0202, "ballistic_conductance_along": {"[100]": {"in_quanta_of_2e2_over_h": 4.7, "per_area_of_the_cross_section_per_fOhm_m2": 0.695, "the_bulk's_per_fOhm_m2": 0.943, "over_the_bulk's": 0.737, "quanta_with_the_chemical_potential_shifted_by_eV": {"-0.2": 4.01, "-0.1": 4.08, "+0.1": 5.79, "+0.2": 4.93}, "conductivity_over_the_bulk's_if_all_states_had_one_lifetime": 0.551}}, "density_of_states_at_the_chemical_potential_per_eV_and_atom_of_the_conductor": 0.317, "the_bulk's_density_of_states": 0.335, "work_function_eV": 4.08, "excess_energy_eV_per_atom": 0.523, "excess_energy_per_nominal_surface_J_m2": 1.12}}, "agreement_on_the_conductance_per_area": {"[100]": {"range_across_methods_as_percent_of_their_mean": 10, "it_is": "below the bulk's in every method"}}, "inside_the_wire": {"about": "In r²SCAN. The shares of the conductance along [100] weigh each state by its projections on the atoms' spheres, which favour d orbitals.", "a_bond_joins_atoms_of_the_ideal_cut_within_A": 3.06, "percent_of_the_bulk's_bonds_lost": 32, "mean_change_in_a_bond's_length_percent": -2.1, "widest_distance_across_between_nuclei_A": 7.1, "percent_of_atoms_that_lost_a_bond": 76, "percent_of_the_conductance_on_those": 82}, "structure_in_r²SCAN": {"repeat_A": [[5.995, 0.0, 0.0]], "currents'_directions": {"[100]": [1.0, 0.0, 0.0]}, "atoms_A": [["Cu", 0.0, 5.627, 8.185], ["Al", 2.006, 4.565, 7.31], ["Al", 3.989, 4.562, 9.057], ["Cu", 0.001, 3.09, 8.177], ["Al", 0.934, 4.504, 10.208], ["Al", 5.061, 4.512, 6.158], ["Al", 4.001, 6.866, 7.29], ["Al", 1.994, 6.863, 9.084], ["Al", 1.321, 7.115, 6.361], ["Al", 4.672, 7.108, 10.016], ["Al", 3.919, 2.279, 7.268], ["Al", 2.076, 2.275, 9.092], ["Cu", 2.89, 5.804, 11.064], ["Cu", 3.103, 5.816, 5.307], ["Cu", -0.001, 8.035, 8.193], ["Cu", 2.919, 3.341, 11.112], ["Cu", 3.075, 3.354, 5.254], ["Al", 1.274, 2.131, 6.29], ["Al", 4.725, 2.128, 10.069], ["Al", 1.146, 4.631, 4.657], ["Al", 4.849, 4.62, 11.709]]}, "run_times": ["r²SCAN relaxation of a bulk crystal, in VASP, 2 runs (6 atoms): 89 to 274 s each on 16 vCPUs (AMD EPYC).", "r²SCAN bands of a bulk crystal, in VASP (6 atoms): 454 s on 32 vCPUs (AMD EPYC).", "PBEsol relaxation of a bulk crystal, in VASP, 2 runs (6 atoms): 40 to 126 s each on 16 vCPUs (AMD EPYC).", "PBEsol bands of a bulk crystal, in VASP (6 atoms): 163 s on 32 vCPUs (AMD EPYC).", "RPBE relaxation of a bulk crystal, in VASP, 2 runs (6 atoms): 39 to 134 s each on 16 vCPUs (AMD EPYC).", "RPBE bands of a bulk crystal, in VASP (6 atoms): 176 s on 32 vCPUs (Intel Xeon).", "PBEsol relaxation of a wire, in VASP, 2 runs (21 atoms): 231 to 359 s each on 32 vCPUs (AMD EPYC).", "r²SCAN relaxation of a wire, in VASP (21 atoms): 465 s on 32 vCPUs (Intel Xeon).", "r²SCAN single point of a wire, in VASP, 4 runs (21 atoms): 291 to 809 s each on 32 vCPUs (AMD EPYC, Intel Xeon).", "r²SCAN bands of a wire, in VASP (21 atoms): 972 s on 32 vCPUs (AMD EPYC).", "r²SCAN single point of a bulk crystal, in VASP (6 atoms): 312 s on 16 vCPUs (AMD EPYC).", "PBEsol bands of a wire, in VASP (21 atoms): 351 s on 32 vCPUs (Intel Xeon).", "PBEsol single point of a bulk crystal, in VASP (6 atoms): 172 s on 16 vCPUs (AMD EPYC).", "RPBE bands of a wire, in VASP (21 atoms): 585 s on 32 vCPUs (AMD EPYC).", "RPBE single point of a bulk crystal, in VASP (6 atoms): 76 s on 16 vCPUs (Intel Xeon)."]}